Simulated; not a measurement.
{"formula": "NbCr2P", "space_group": "Cmcm", "property": "magnetocrystalline anisotropy and orbital moments", "method": {"name": "r²SCAN with spin–orbit coupling, in the projected form, by second variation, summed by tetrahedra, without the spins' canting", "program": "dft", "known_error": "On 20 ferromagnetic metals in our tests, given their measured structures and orders, it had the measured easy direction for 16 and the anisotropy constant within a factor of two for 10, but another order can reverse its sign. r²SCAN has no unique form for spins that can tilt. On 60 random magnets with small cells, in the DFT code but with smearing, older PAW data and coarser k-meshes, the spin–orbit part in its multicollinear form, which we trust less, differed from the projected form's by a median of 21%, and had the other sign for 6."}, "notes": ["The anisotropy is for 0 K, and includes the dipolar energy. We haven't tested the orbital moments against measurements.", "The remaining notes are on the crystal's structure and ground state.", "r²SCAN puts the magnetic metals Cr, Fe and Co too low in energy beside many of their compounds, so one that has been made can seem unstable, most of all where that element is among its competing phases.", "r²SCAN can give a metal moments that are too large, or that the real one lacks, and can choose the wrong order."], "structure": {"cell": {"a": 3.525, "b": 9.002, "c": 6.99}, "sites": [["Nb", "4c", 0, 0.0539, 0.25], ["Cr", "8f", 0, 0.3585, 0.0557], ["P", "4c", 0, 0.7643, 0.25]], "relaxed_in": "r²SCAN", "starting_structure": "a calculated one from the Alexandria database"}, "values": {"anisotropy_constant_MJ_per_m3": 0.033, "anisotropy_energy_meV_per_magnetic_atom": 0.0057, "easy_axis": "c", "hard_axis": "a", "direction_is_clear_of_the_k_point_error": false, "orbital_moments_μB": {"spins along c": {"Cr": -0.006}, "spins along b": {"Cr": -0.013}}}, "ground_state": {"method": "r²SCAN", "program": "dft", "energy_above_hull_meV_per_atom": 162, "magnetic_order": "antiferromagnetic"}, "notes_on_the_results": {"notes": ["In the calculated order, spins are opposed in all of the Cr–Cr pairs at 2.66 Å and in all at 2.72 Å. The real crystal's pattern can be another.", "Spin–orbit coupling is added to the collinear state by second variation. In r²SCAN the spin moments within atomic spheres are Cr ±2.27 μB.", "The easiest direction comes out as c. Spins along b cost 0.0057 meV per magnetic atom more, and along a, the hardest, 0.1583. The barrier between the first two is K = 0.033 MJ/m³, to within about 0.029 from the k-points and how they are summed. K is too near its error, so which direction is easier isn't settled.", "In meV per magnetic atom, the energy along b less that along c is made of −0.0085 from spin–orbit coupling in second variation with smearing, −0.0046 from removing the smearing and +0.0187 from the dipolar fields between the atoms (without a sample's shape). Half the change in each element's spin–orbit energy is Nb +0.0057, Cr −0.0215, P +0.0015. That splits what two elements cause together equally between them, and would add up to the first part if second order were exact. Here the shares add up to −0.0143, which is far from it, so they are at best a rough guide to which element causes the anisotropy.", "Orbital moments are means over a site's atoms, projected on orthogonalised (Löwdin) atomic orbitals, in second variation, and positive where parallel to the atom's spin.", "The dipolar part is summed over the spin density of the run without spin–orbit coupling. It leaves out each atom's field on itself, taking an atom to be all the points that lie nearest to it. With touching spheres as the atoms, it would be +0.0180 meV per magnetic atom, in place of +0.0187.", "In its projected form, r²SCAN sees the spin density only along the direction that is being tested, so a tilt of the spins away from that direction has no exchange field. Symmetry lets the spins cant when they lie along some of these directions. The projected form leaves out the energy of that canting, which can exceed the whole anisotropy, and reverse its sign.", "The finest k-mesh has 10,368 points. The directions' energies are summed on it by tetrahedra, which have no smearing but converge more slowly with the k-mesh. The density, the spin and orbital moments and the elements' shares have a Gaussian smearing of 0.1 eV. The PAW data and the cutoff, of 528 eV, are the defaults of the DFT code."]}, "run_times": {"this_property": ["r²SCAN single point (8 atoms, 384 k-points, spin-polarised): 69 s on 4 vCPUs (Intel Xeon).", "NumPy and SciPy, dipolar sum over the spin density: 6 s on 4 vCPUs (Intel Xeon).", "r²SCAN single point with force-theorem magnetic anisotropy, continued from the converged state, 2 runs (8 atoms, 384 k-points, spin-polarised): 9.7 min (3,072-point k-mesh for the non-self-consistent bands) and 22 min (10,368-point k-mesh for the non-self-consistent bands) on 4 vCPUs (Intel Xeon).", "Together these used 2.2 vCPU-hours."]}}